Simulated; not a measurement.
{"formula": "CaCuGe2O6", "space_group": "C2/c", "property": "magnetic ground state among collinear orders", "method": {"name": "r²SCAN", "program": "dft", "known_error": "On insulators without a U in our tests, it told rightly whether a magnet has a net moment or is an antiferromagnet in 124 of 135, missed measured ordered moments by 0.4 μB on average, and gave an order to 9 of 22 that really have none. Its competing phases and elements may have used any of our builds. Put on one zero, their energies agreed within 0.13 meV per atom in nine of ten, but about one magnetic run in fifty ended in another state."}, "notes": ["The moments are spins alone, and a site's is that within a sphere whose radius is about 0.4 of its atom's shortest bond.", "A label such as O1 counts that element's sites, in the structure's order.", "A crystal with this formula and space group has been made, but this one began from another, predicted structure, and needn't have the same arrangement of atoms."], "caution": "Some of these results are doubtful; see the notes after them.", "structure": {"cell": {"a": 10.355, "b": 9.574, "c": 5.668, "beta": 110.47}, "sites": [["Ca", "4e", 0, 0.1044, 0.25], ["Cu", "4e", 0, 0.7563, 0.25], ["Ge", "8f", 0.1964, 0.415, 0.2018], ["O", "8f", 0.1157, 0.2574, 0.0872], ["O", "8f", 0.1242, 0.0914, 0.6728], ["O", "8f", 0.14, 0.4614, 0.454]], "relaxed_in": "r²SCAN", "starting_structure": "a calculated one from the Alexandria database"}, "values": {"magnetic_order": "ferromagnetic", "kind_of_order_is_decided_in_this_method": false, "net_moment_μB_per_formula_unit": 1.0, "magnetisation_T": 0.089, "site_moments_μB": {"Cu": 0.66, "O1": 0.05, "O2": 0.06}, "list_of_orders": [{"order": "spins opposed in none of the Cu–Cu pairs at 4.96 Å and half at 5.46 Å", "energy_meV_per_magnetic_atom": -0.1}, {"order": "parallel spins", "energy_meV_per_magnetic_atom": 0}, {"order": "spins opposed in half of the Cu–Cu pairs at 4.96 Å and half at 5.46 Å", "energy_meV_per_magnetic_atom": 0.2}, {"order": "spins opposed in none of the Cu–Cu pairs at 4.96 Å and all at 5.46 Å", "energy_meV_per_magnetic_atom": 0.2}, {"order": "spins opposed in all of the Cu–Cu pairs at 4.96 Å and none at 5.46 Å", "energy_meV_per_magnetic_atom": 0.3}]}, "ground_state": {"method": "r²SCAN", "program": "dft", "energy_above_hull_meV_per_atom": 71}, "notes_on_the_results": {"notes": ["By their coarse meshes of k-points, the list's energies can be several meV off.", "The lowest orders that were compared lie within 1 meV per magnetic atom of each other, so in this method the crystal would order only below about 10 K, if at all, unless other pairs of spins couple more strongly.", "Another structure of this formula, a measured one (COD 2100248) in space group P2_1/c, lies 33 meV per atom below the crystal.", "The magnetic order is undecided, since the lowest states are too close to rank with confidence. One of them has opposed spins and no net moment, and the values are for another.", "No state is clearly lower than this one, of those found from 11 collinear starts. The list's distances and energies, per Cu, are from rougher runs with fewer k-points, on the structure relaxed from parallel spins. With the full k-points, and relaxed only where that promised a gain, the best other state lies 0.1 meV per Cu lower. That is so slight that parallel spins are shown by convention. The gap depends on the order: in r²SCAN and on the same k-points, another state, with opposed spins and no net moment, has a gap that is 0.13 eV wider. The list leaves out further states, from +0.3 up.", "Without a U, the gap in r²SCAN of a compound with moments on an open d shell can be several times too narrow."]}}